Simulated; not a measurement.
{"formula": "Sr2CuAg", "space_group": "Amm2", "property": "optical response and colour of a metal", "method": {"name": "r²SCAN", "program": "dft", "known_error": "In our tests on 21 metals, its reflectance near 633 nm missed the measured one by 4 percentage points in the median, but by 19 to 28 in copper, TiN and AuAl₂, and in an earlier test by 38 in VN."}, "notes": ["The spectrum is that of independent particles, without local fields or spin–orbit coupling. The free electrons' damping isn't calculated, but taken as 0.1 eV. The transitions between bands are smeared by 0.1 eV, and their lifetimes, which would smooth peaks and dips, are left out.", "A reflectance is a flat surface's at normal incidence, and the colour is that of its mirror reflection in daylight. They and ε are means over polarisations. The film is free-standing and has that mean ε, and the sunlight is AM1.5G. The sphere is far smaller than the wavelength, and a value for a range is a mean over photon energy.", "r²SCAN puts the filled d bands of Cu and Ag too high, so any transitions from them begin too low, in a true metal by some tenths of an eV.", "The lowest plasmon is taken as the first energy at which ε₁ rises through zero with an ε₂ under 2, or under 5 if that zero is sharp. The strongest peak of energy loss can lie far higher."], "values": {"unscreened_plasma_energy_of_free_electrons_eV": 4.38, "least_unscreened_plasma_energy_over_polarisations_eV": 3.58, "polarisation_of_plasmon_and_onset": "along a", "lowest_plasmon_eV": 5.01, "interband_onset_eV": null, "reflectance_percent": {"450 nm": 54, "550 nm": 62, "633 nm": 66, "650 nm": 65}, "permittivity_at_633_nm": {"ε1": -9.6, "ε2": 11}, "interband_ε2": {"0.5 eV": 22, "0.75 eV": 45, "1 eV": 25, "1.25 eV": 16, "1.5 eV": 13, "2 eV": 10, "3 eV": 4.2, "5 eV": 1.6}, "plasmonic_quality_−ε1/ε2_at_633_nm": 0.84, "colour_CIELAB": {"L*": 83, "a*": 0, "b*": 8, "C*": 8}, "sunlight_absorbed_by_an_opaque_piece_percent": 36, "daylight_through_a_10_nm_film_percent": 45, "width_of_hyperbolic_range_eV": 0.0, "absorption_of_a_small_sphere_in_water_um2_per_um3": {"400 to 700 nm": 40, "700 to 1350 nm": 7.5}, "mean_interband_ε2_from_800_to_2500_nm": 26}, "structure": {"cell": {"a": 4.584, "b": 4.464, "c": 11.725}, "sites": [["Sr", "2a", 0, 0, 0], ["Sr", "2b", 0.5, 0, 0.2802], ["Cu", "2a", 0, 0, 0.7001], ["Ag", "2b", 0.5, 0, 0.5797]], "relaxed_in": "r²SCAN", "starting_structure": "a calculated one from the Alexandria database"}, "ground_state": {"method": "r²SCAN", "program": "dft", "energy_above_hull_meV_per_atom": 36, "magnetic_order": "none"}, "notes_on_the_results": {"notes": ["The free electrons' plasma energy is 4.38 eV (5.3 along a, 4.1 along b and 3.6 along c). The plasmon is given for light polarised along a, where the crystal conducts best. With the transitions between bands, the lowest plasmon lies at 5.01 eV, where that polarisation's ε₁ rises through zero and ε₂, with the free electrons' part, is 1.2. By axis, the lowest plasmons are: 5.01 eV along a, 4.72 eV along b and 5.38 eV (a zero at 0.53 eV is too damped) along c.", "Up to 8 eV, the mean ε₂ of the transitions between bands has local peaks of 46 at 0.8 eV and 2.3 at 5.6 eV. For light polarised along a, the ε₂ of the transitions between bands is already over 1 at 0.3 eV, the lowest energy that is looked at, so no onset is given. A clear window, in which it stays under 1 just above the plasmon, is looked for only where the plasmon lies under 5 eV.", "At 633 nm, depending on the polarisation, it reflects 71% along a, 63% along b and 64% along c, a contrast of 8 points.", "Between 0.5 and 5 eV, a small sphere of it in water absorbs with its most prominent peak at 4.24 eV, where its cross-section for each volume is 119 μm² per μm³ and ε is −2.3 + 3.0i for the polarisation that absorbs most. The sphere's plasmon needs ε₁ near −3.5 and a small ε₂.", "From 7.22 eV to 7.94 eV, ε₁ is negative for one polarisation and positive for another, and that is the widest of several such stretches. But to count as hyperbolic it has to be larger in size than ε₂ in both, and no such range is 0.05 eV wide. Within that stretch it comes nearest at 7.44 eV, where ε is 0.21 + 1.4i along a, −0.25 + 1.7i along b and 0.03 + 1.3i along c."]}, "run_times": {"this_property": ["r²SCAN single point with independent-particle optics (4 atoms, 480 k-points, 240-point k-mesh for the optics, 73 bands, k·p interpolation between the k-points): 56 s on 4 vCPUs (AMD EPYC)."]}}